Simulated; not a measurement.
{"formula": "C4H10N12O2", "space_group": "Cc", "property": "orbital make-up of the electronic states", "method": {"name": "r²SCAN+rVV10, with Löwdin's projections of the states", "program": "our DFT code", "known_error": "In our tests on 61 crystals, our DFT code and VASP agreed within 0.05 eV on a centre and 1 point on a share nine times in ten, but another choice of orbitals often changes a share by 10 to 60% of itself, and typically moves a centre by 0.1 eV, or by 0.3 for an early metal's d and 0.7 for a metal's p."}, "notes": ["Our DFT code projects the states on free atoms' orbitals, made orthogonal by Löwdin's method, and our own script averages over energy, so counts and shares are approximate.", "A shell's centre is the mean energy of the middle 80% of its filled states, over all its element's atoms, and its marks are the means around their 10% and 90% points. Its count includes its share of the bonds, so a formally empty shell has one too.", "Energies are from the valence-band top, and states are counted down to −12 eV. A shell may have gaps between its marks, so its centre is a mean and needn't be a level. Weight in a distant band can pull a mark far out, and the centre too.", "The shares of the highest filled and the lowest empty state are means over any states that are degenerate with them. Those within 0.3 eV can differ, since a flatter band nearby can outweigh that state.", "The rest of the states lies in shells that aren't named, such as most elements' outer s, or in no orbital, as between the atoms.", "The remaining notes are on the crystal's structure and ground state.", "In a crystal of molecules, the gap in r²SCAN+rVV10 was typically 35 to 45% narrower than by G₀W₀ in our tests."], "caution": "Some of these results are doubtful; see the notes after them.", "values": {"filled_shells": {"C 2p": {"electrons_per_atom": 2.1, "centre_eV": -6.09, "lower_mark_eV": -10.2, "upper_mark_eV": -2.0}, "H 1s": {"electrons_per_atom": 0.5, "centre_eV": -7.52, "lower_mark_eV": -10.3, "upper_mark_eV": -3.3}, "O 2p": {"electrons_per_atom": 4.2, "centre_eV": -4.25, "lower_mark_eV": -8.8, "upper_mark_eV": -0.4}, "N 2p": {"electrons_per_atom": 3.4, "centre_eV": -4.79, "lower_mark_eV": -9.5, "upper_mark_eV": -0.8}}, "shares_within_0.3_eV_of_the_valence_band_top_percent": {"N 2p": 54, "O 2p": 31, "C 2p": 11, "H 1s": 1, "the rest": 2}, "shares_within_0.3_eV_of_the_conduction_band_bottom_percent": {"N 2p": 60, "C 2p": 21, "O 2p": 16, "the rest": 3}, "shares_of_the_highest_filled_state_percent": {"N 2p": 52, "O 2p": 33, "C 2p": 12, "the rest": 2}, "shares_of_the_lowest_empty_state_percent": {"N 2p": 60, "C 2p": 20, "O 2p": 15, "the rest": 4}}, "structure": {"cell": {"a": 4.586, "b": 17.277, "c": 12.688, "beta": 93}, "sites": [["C", "4a", 0, 0.0234, 0], ["C", "4a", 0.1039, 0.271, 0.7252], ["C", "4a", 0.2018, 0.0808, 0.9679], ["C", "4a", 0.3464, 0.084, 0.8696], ["H", "4a", 0.0361, 0.1589, 0.7006], ["H", "4a", 0.0797, 0.3057, 0.1007], ["H", "4a", 0.1276, 0.3863, 0.7534], ["H", "4a", 0.1417, 0.1385, 0.3189], ["H", "4a", 0.1516, -0.0036, 0.7816], ["H", "4a", 0.3031, 0.2994, 0.2909], ["H", "4a", 0.3093, 0.2238, 0.5195], ["H", "4a", 0.3994, 0.134, 0.4133], ["H", "4a", 0.4162, 0.3253, 0.6444], ["H", "4a", 0.436, 0.0447, 0.7233], ["O", "4a", 0.4209, 0.4346, 0.6757], ["O", "4a", 0.4843, 0.1789, 0.9709], ["N", "4a", 0.0216, 0.3556, 0.3737], ["N", "4a", 0.0413, 0.3352, 0.7778], ["N", "4a", 0.2061, 0.4578, 0.0958], ["N", "4a", 0.2205, 0.425, 0.0028], ["N", "4a", 0.2885, 0.1395, 0.0269], ["N", "4a", 0.3145, 0.0362, 0.787], ["N", "4a", 0.3259, 0.2729, 0.6608], ["N", "4a", 0.3214, 0.1662, 0.3506], ["N", "4a", 0.365, 0.2089, 0.5955], ["N", "4a", 0.3812, 0.48, 0.5955], ["N", "4a", 0.3987, 0.4637, 0.9422], ["N", "4a", 0.4547, 0.2939, 0.2356]], "relaxed_in": "r²SCAN+rVV10", "starting_structure": "a measured one from the Crystallography Open Database"}, "ground_state": {"method": "r²SCAN+rVV10", "program": "our DFT code", "energy_above_hull_meV_per_atom": 366, "magnetic_order": "none"}, "notes_on_the_results": {"notes": ["What a shell has below the lowest energy that is counted, as in the 2s bands of N, O and F, is left out, so its count can be short. That limit may run through a band here, so the marks and centres of C 2p and H 1s may depend on it.", "The remaining notes are on the crystal's structure and ground state.", "Its volume ends 6% smaller than in the measured structure from which it began. The calculation leaves out thermal and zero-point expansion."]}, "run_times": {"this_property": ["Our DFT code, r²SCAN+rVV10 single point with density of states (56 atoms, 108 k-points, 845-point k-mesh for the density of states): 15 min on 16 vCPUs (Intel Xeon)."]}}